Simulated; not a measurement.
{"material": "P-3m1 PtSe₂(0001) on Pnnm Bi₂O₂S(110)", "family": "metals on semiconductors and insulators", "design": {"substrate": "Bi2O2S", "film": "PtSe2", "fit": 1}, "method": "One abrupt interface between two stoichiometric slabs in vacuum, at 0 K, with the film strained to the substrate. Indices are on the axes of each space group's standard setting. Each crystal was relaxed beforehand in r²SCAN+rVV10 in VASP. The learned potential PET-MAD ranked its faces and endings, and with D3 chose the arrangement, and but for magnetic metals and some other magnets set the film's thinning and inner displacements and each slab's far face, which DFT holds as they are. r²SCAN+rVV10 in our DFT code (PAW, 480 eV, dipole correction) relaxed up to 6 Å on each side of the interface, and the same atoms of each slab alone, for up to three pairs of endings. The values are those of the pair with the highest work of separation less the cost of its two cuts, which is the potential's less what the bare slabs gain in DFT. Band edges are those of the unstrained bulk crystals in HSE06, plus any spin–orbit shift, lined up by the atoms' potentials in each slab's middle, and followed to the interface along any field there. The spin–orbit shifts of Bi₂O₂S are HSE06's own, on that build. They're how far the whole zone's edges move, against the mean potential, when the coupling is turned on.", "check_against_measurements": {"summary": "The barriers were compared with published measurements on 249 pairs, whatever face was measured and with a pair's two barriers related by its measured gap, and were 0.45 eV off for electrons and 0.53 for holes (root mean square), with the largest misses on wide gaps. Their differences between two substrates under one metal beat predicting none, though for electrons only narrowly without the gaps of over 5 eV, but those between two metals on one substrate didn't: they were 0.44 eV off against 0.38, though 70% of those measured at 0.2 eV or more had the right sign. The works were compared with those of 62 pairs, mostly from liquid drops on ceramics or glass and then raised by 28% (the median by which the solid metals' calculated surface energies exceed their liquids' measured surface tensions), and were 0.76 J/m² too high on average, most of all on nitrides, SiC and diamond, and their differences were worse than predicting none (1.04 against 0.54 J/m²). The dipole is unchecked. Where two metals' barriers were calculated to differ by 0.65 eV or more, the measured difference was typically a third of that, so a ranking of metals is the calculation's, and may not hold in real contacts. The 25 electron barriers that were calculated at 0.6 eV or less, with 1.5 eV or more for holes, were 0.5 eV too low on average. About a fifth of the library was added after this comparison: most of its magnets, ordered alloys and semimetals, every crystal of over 24 atoms, and those with Pr, Nd or a noble gas. Eleven electron barriers with those metals, seven of them Cr's, were then 0.77 eV off, or 0.43 without Cr on BN, which was 2.2 eV too low. Three more were stopped unfinished.", "properties": {"electron barrier": {"bar": "missed, with an error in a change of substrate of 0.63 eV, against a bar of 0.40 and 1.31 for predicting no change", "least_change_taken_as_resolved": "0.65 eV"}, "hole barrier": {"bar": "missed, with an error in a change of substrate of 0.80 eV, against a bar of 0.40 and 1.71 for predicting no change", "least_change_taken_as_resolved": "0.8 eV"}}, "failed": {"a barrier's change between two metals on one substrate": "an error of 0.44 eV, against a bar of 0.40 and 0.38 for predicting no change", "work of separation": "an error in a change of 1.04 J/m², against a bar of 0.45 and 0.54 for predicting no change"}}, "known_limit": "Against measurements of liquid metals on crystals with a gap, this method's works of separation did worse than predicting no change. They are those of ideal, clean faces, and can be many times the measured ones, above all on diamond, SiC and nitrides.", "warnings": ["Nothing tests how far the two crystals would react in time, or whether this interface could be grown. Other faces, endings or oxygen contents can give very different values."], "caution": "Some of these results are doubtful; see the notes after them.", "substrate": {"formula": "Bi2O2S", "space_group": "Pnnm", "lattice_lengths_A": [3.871, 11.922, 3.836], "face": "(110)", "cells_in_the_ending": 1, "outer_planes_before_relaxing": "Bi, BiO at 0.5 Å, O at 0.9 Å, S₂ at 1.6 Å", "on_the_relaxed_bare_face": "each element's outermost atom lies at a depth of 0.0 Å for Bi, 0.1 Å for O and 1.2 Å for S", "hse06_gap_eV": 1.23, "r2scan_rvv10_gap_without_spin_orbit_coupling_eV": 1.17, "spin_orbit_coupling_included": true, "bare_ionisation_energy_eV": 5.1, "bare_electron_affinity_eV": 3.88}, "film": {"formula": "PtSe2", "space_group": "P-3m1", "lattice_lengths_A": [3.73, 3.73, 5.346], "face": "(0001)", "cells_in_the_ending": 1, "outer_planes_before_relaxing": "Se, Pt at 1.3 Å, Se at 2.6 Å", "on_the_relaxed_bare_face": "each element's outermost atom lies at a depth of 0.0 Å for Se and 1.3 Å for Pt", "note": "The lattice lengths are the unstrained crystal's, and the bare levels the strained film's.", "bare_work_function_eV": 4.93}, "fit": "4 cells of PtSe₂(0001) on 1 of Bi₂O₂S(110), with [11-20] along [001], in 48.1 Å² and 96 atoms; the film is strained by +2.8% and −3.0% in the plane and +0.5% along its normal", "values": {"electron_barrier_eV": 0.72, "hole_barrier_eV": 0.51, "work_of_separation_J_per_m2": 0.34, "shortest_distance_across_A": 3.32, "interface_dipole_eV": 0.33}, "standard_errors": {}, "definitions": {"electron_barrier_eV": "The substrate's conduction edge less the Fermi level.", "hole_barrier_eV": "The Fermi level less the substrate's valence edge.", "work_of_separation_J_per_m2": "The energy to part the interface into two relaxed slabs, with the film still strained.", "shortest_distance_across_A": "The shortest distance between an atom of the substrate and one of the film.", "interface_dipole_eV": "How far joining raises the film's levels against the substrate's, from where a common vacuum level puts them."}, "search": ["the learned potential PET-MAD, with D3's dispersion, relaxed 32 placings, and has a work of separation of 0.38 J/m² for this one", "Bi₂O₂S ends, before relaxing and in one cell of its face, in Bi, BiO at 0.5 Å, O at 0.9 Å, S₂ at 1.6 Å", "PtSe₂ ends, before relaxing and in one cell of its face, in Se, Pt at 1.3 Å, Se at 2.6 Å"], "other_endings": [], "bonding": "shortest distance across 3.32 Å (Se–O, the film's atom first); contacts within 1.17 times their covalent radii and 0.7 Å of both atoms' shortest: none", "structure": {"cell_A": [[3.836, 0.0, 0.0], [0.0, 12.534, 0.0], [0.0, 0.0, 50.4]], "symbols": "Bi O Bi O S S O Bi O Bi Bi O Bi O S S O Bi O Bi Bi O Bi O S S O Bi O Bi Bi O Bi O S S O Bi O Bi Bi O Bi O S S O Bi O Bi Bi O Bi O S S O Bi O Bi Se Pt Se Se Pt Se Se Pt Se Se Pt Se Se Pt Se Se Pt Se Se Pt Se Se Pt Se Se Pt Se Se Pt Se Se Pt Se Se Pt Se", "substrate_atoms": 60, "positions_from_the_learned_potential_A": [[3.69, 1.4, 6.74], [1.91, 2.75, 6.82], [1.89, 7.72, 7.03], [3.83, 8.95, 7.22], [0.01, 5.87, 8.08], [1.98, 12.23, 7.96], [3.83, 2.37, 8.67], [1.89, 3.64, 8.78], [1.91, 8.57, 9.02], [3.82, 9.74, 9.29], [3.81, 0.64, 10.23], [1.92, 1.94, 10.56], [1.91, 6.81, 10.68], [3.83, 8.13, 10.9], [0.0, 4.78, 11.66], [1.92, 11.05, 11.66], [0.0, 1.41, 12.36], [1.92, 2.66, 12.67], [1.92, 7.54, 12.79], [0.0, 8.73, 13.27], [0.0, 12.17, 13.72], [1.92, 0.83, 14.21], [1.92, 5.71, 14.32], [0.0, 6.96, 14.63], [0.0, 3.59, 15.34], [1.92, 9.85, 15.34], [0.0, 0.21, 16.04], [1.92, 1.46, 16.35], [1.92, 6.34, 16.47], [0.0, 7.53, 16.95], [0.0, 10.98, 17.41], [1.92, 12.17, 17.89], [1.92, 4.52, 18.0], [0.0, 5.76, 18.31], [0.0, 2.39, 19.02], [1.92, 8.66, 19.02], [0.0, 11.55, 19.72], [1.92, 0.27, 20.03], [1.92, 5.15, 20.15], [0.0, 6.34, 20.63], [0.0, 9.78, 21.09], [1.92, 10.97, 21.57], [1.92, 3.32, 21.69], [0.0, 4.57, 21.99], [3.83, 1.19, 22.57], [1.92, 7.37, 22.67], [3.83, 10.4, 23.43], [1.92, 11.71, 23.67], [1.92, 4.01, 23.81], [3.83, 5.34, 24.12], [0.0, 8.77, 25.06], [1.93, 9.95, 25.29], [1.92, 2.4, 25.64], [0.01, 3.63, 25.71], [0.01, 0.1, 26.3], [1.94, 6.36, 26.34], [0.01, 9.53, 27.1], [1.91, 10.79, 27.31], [1.93, 3.35, 27.57], [3.8, 4.69, 27.62], [0.04, 7.51, 43.66], [1.96, 8.52, 42.34], [1.96, 6.39, 41.05], [0.04, 7.33, 38.35], [1.96, 8.34, 37.05], [1.96, 6.22, 35.74], [0.04, 7.17, 33.03], [1.96, 8.17, 31.73], [1.95, 6.02, 30.44], [1.96, 4.38, 43.66], [0.04, 5.38, 42.34], [0.04, 3.26, 41.05], [1.96, 4.2, 38.35], [0.04, 5.21, 37.05], [0.04, 3.09, 35.74], [1.95, 4.03, 33.05], [0.03, 5.02, 31.75], [0.03, 2.89, 30.45], [0.04, 1.24, 43.66], [1.96, 2.25, 42.34], [1.96, 0.12, 41.05], [0.04, 1.06, 38.35], [1.96, 2.08, 37.05], [1.96, 12.49, 35.74], [0.04, 0.89, 33.05], [1.95, 1.91, 31.75], [1.96, 12.32, 30.44], [1.96, 10.64, 43.66], [0.04, 11.65, 42.34], [0.04, 9.52, 41.05], [1.96, 10.46, 38.35], [0.04, 11.48, 37.05], [0.04, 9.36, 35.74], [1.95, 10.29, 33.03], [0.04, 11.3, 31.73], [0.04, 9.18, 30.41]], "relaxed_positions_A": [[3.69, 1.4, 6.74], [1.91, 2.75, 6.82], [1.89, 7.72, 7.03], [3.83, 8.95, 7.22], [0.01, 5.87, 8.08], [1.98, 12.23, 7.96], [3.83, 2.37, 8.67], [1.89, 3.64, 8.78], [1.91, 8.57, 9.02], [3.82, 9.74, 9.29], [3.81, 0.64, 10.23], [1.92, 1.94, 10.56], [1.91, 6.81, 10.68], [3.83, 8.13, 10.9], [0.0, 4.78, 11.66], [1.92, 11.05, 11.66], [0.0, 1.41, 12.36], [1.92, 2.66, 12.67], [1.92, 7.54, 12.79], [0.0, 8.73, 13.27], [0.0, 12.17, 13.72], [1.92, 0.83, 14.21], [1.92, 5.71, 14.32], [0.0, 6.96, 14.63], [0.0, 3.59, 15.34], [1.92, 9.85, 15.34], [0.0, 0.21, 16.04], [1.92, 1.46, 16.35], [1.92, 6.34, 16.47], [0.0, 7.53, 16.95], [0.0, 10.98, 17.41], [1.92, 12.17, 17.89], [1.92, 4.52, 18.0], [0.0, 5.76, 18.31], [0.0, 2.39, 19.02], [1.92, 8.66, 19.02], [0.0, 11.55, 19.72], [1.92, 0.27, 20.03], [1.92, 5.15, 20.15], [0.0, 6.34, 20.63], [0.0, 9.78, 21.09], [1.92, 10.97, 21.57], [1.92, 3.32, 21.69], [0.0, 4.57, 21.99], [3.84, 1.19, 22.61], [1.92, 7.33, 22.72], [3.84, 10.4, 23.45], [1.92, 11.71, 23.66], [1.92, 4.01, 23.82], [3.83, 5.34, 24.1], [-0.0, 8.78, 25.07], [1.92, 9.94, 25.31], [1.92, 2.4, 25.64], [0.0, 3.62, 25.72], [0.0, 0.08, 26.39], [1.92, 6.32, 26.41], [0.0, 9.52, 27.11], [1.91, 10.76, 27.33], [1.92, 3.32, 27.57], [3.82, 4.68, 27.63], [0.03, 7.51, 43.71], [1.95, 8.51, 42.4], [1.95, 6.38, 41.11], [0.03, 7.33, 38.41], [1.95, 8.34, 37.1], [1.95, 6.22, 35.79], [0.04, 7.17, 33.04], [1.95, 8.17, 31.74], [1.95, 6.02, 30.45], [1.95, 4.37, 43.71], [0.03, 5.38, 42.4], [0.03, 3.25, 41.11], [1.95, 4.19, 38.41], [0.03, 5.21, 37.1], [0.03, 3.08, 35.79], [1.95, 4.03, 33.08], [0.03, 5.02, 31.78], [0.03, 2.88, 30.48], [0.03, 1.24, 43.71], [1.95, 2.25, 42.4], [1.95, 0.12, 41.11], [0.03, 1.06, 38.41], [1.95, 2.07, 37.1], [1.95, 12.48, 35.79], [0.03, 0.87, 33.08], [1.95, 1.9, 31.79], [1.95, 12.33, 30.45], [1.95, 10.64, 43.71], [0.03, 11.65, 42.4], [0.03, 9.52, 41.11], [1.95, 10.46, 38.41], [0.03, 11.47, 37.1], [0.03, 9.35, 35.79], [1.95, 10.29, 33.03], [0.04, 11.3, 31.74], [0.04, 9.17, 30.41]], "largest_force_eV_per_A": 0.024}, "notes_on_the_results": {"warnings": ["The calculated cell of PtSe₂ differs in shape from its measured one by over 5%, so the fit and the strains may not be the real crystal's.", "The comparison with measurements had no search of the whole zone, and took every spin–orbit shift from r²SCAN, so it doesn't test how the edges of Bi₂O₂S are found here."]}, "run_times": ["structure search with the learned potential PET-MAD and D3 (96 atoms): 172 s on 16 vCPUs (AMD EPYC).", "r²SCAN+rVV10 potentials and edges of a bulk crystal in our DFT code (10 atoms): 5 s on 16 vCPUs (AMD EPYC).", "HSE06 band edges of a bulk crystal in our DFT code (10 atoms): 12 s on 16 vCPUs (AMD EPYC).", "r²SCAN+rVV10 relaxation of a slab in our DFT code, 3 runs (36 to 96 atoms): 53 to 260 s each on 16 vCPUs (AMD EPYC, Intel Xeon).", "r²SCAN+rVV10 single point of a slab in our DFT code, 3 runs (36 to 96 atoms): 51 to 375 s each on 16 vCPUs (AMD EPYC).", "HSE06 band edges of Bi₂O₂S, at listed points and over the zone, in our DFT code (10 atoms): 16 s on 16 vCPUs (AMD EPYC).", "HSE06 band edges of Bi₂O₂S over the zone, without and with spin–orbit coupling, each started from r²SCAN, in our DFT code (10 atoms): 203 s on 16 vCPUs (Intel Xeon)."]}